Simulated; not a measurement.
{"subject": "Diffusion of one Ge adatom on W(110)", "series": ["Adatoms on W(110), in which the adatom changes", "Ge adatoms on metals' bcc (110) faces, in which the substrate's metal changes"], "substrate": "The cell has W₆₄ and one adatom, in 10.95 × 10.95 Å at 109°, and is 22.2 Å high. It was cut from the bcc crystal (a = 3.162 Å in r²SCAN+rVV10), with close-packed rows along x, and its lowest 32 atoms are held. The clean slab was relaxed in each semilocal method, also from one random shake, which found nothing lower by over 0.02 eV. No other reconstruction was tried, whatever the real face does.", "method": {"r²SCAN+rVV10": "Plane-wave PAW in the DFT code, with a cutoff of 450 eV (the middle of a smooth one), 3 × 3 k-points centred on Γ, Gaussian smearing of 0.15 eV extrapolated to zero, and a dipole correction. Sites and saddles were run without spin, unless a test of each found a lower magnetic state. Each site and saddle is converged to 0.03 eV/Å on DFT's own forces, and each saddle's DFT curvature along its path is negative or nearly zero, unless a doubt says otherwise. Forces had an SCF tolerance of 1e-6 eV an atom, which is looser than the default. Each energy had the default, and the program's search for lower electronic states.", "PBEsol": "Converged in the same way at its own lattice constant (-0.2%), with a cutoff of 420 eV. Its points began at r²SCAN+rVV10's, and it had no search of its own for other sites or paths.", "RPBE": "Converged in the same way at its own lattice constant (+1.1%), with a cutoff of 420 eV. Its points began at r²SCAN+rVV10's, and it had no search of its own for other sites or paths.", "search": "The learned potential PET-MAD-S v1.6.0, corrected to this case's 9 r²SCAN+rVV10 points, proposed the structures. From 6 unlike places it found 1 site and traced 2 paths between sites, and 2 exchanges with one surface atom, of which DFT followed the lowest if it came within about 0.6 eV of the hops. Every energy here is DFT's, but which sites a saddle joins, and the stability of each point in other directions, rest on that corrected potential. An exchange that DFT didn't follow can still end far below the adatom's lowest site.", "left_out": "The energies have no zero-point or thermal part, and no spin–orbit coupling. The cell is neutral, and the surface has no defects but those named."}, "known_errors": ["Against 87 measured barriers on flat faces, mostly of metals, r²SCAN+rVV10's median error is 26% (0.08 eV), more often too high than too low, which misses our mark of 20%. Between cases that share an adatom or a substrate and differ by over 0.1 eV, it has the right order in 169 of 186 pairs, with a mean error of 47% of the mean difference. The measurements have errors too, and those of different laboratories sometimes differ severalfold. On the 67 that all three have, the median errors are 25% in r²SCAN+rVV10, 26% in PBEsol and 19% in RPBE.", "Against 26 measured adsorption energies of metal atoms, nearly all on metals, r²SCAN+rVV10's median error is 26% (0.53 eV; always guessing the measured median gives 15%), and it binds too strongly in 21. That misses our mark of 10%.", "A harder search from other starts, begun on another potential, was made for 24 random cases of this sort. It changed none of 31 barriers by over 0.03 eV, and 2 more had a value in only one of the searches. Rearranged structures are only met by chance, and it met one over 0.1 eV below the usual search's lowest in 1 of those cases. In one its lowest site was 1.6 eV (20%) higher.", "In 15 random cases on flat metals, two more layers with a finer k-mesh and more vacuum changed barriers by a mean of 0.01 eV (2% of their mean size) and at most 0.03 eV, and adsorption energies by a mean of 0.04 eV (1% or less of their mean size) and at most 0.14 eV. In 1 case the larger cell gave no barrier. In one more the two cells' lowest sites were unlike structures, 2.8 eV apart.", "In 11 random cases on flat metals, a wider cell changed barriers by a mean of 0.01 eV (3% of their mean size) and at most 0.07 eV, and adsorption energies by a mean of 0.04 eV (1% of their mean size) and at most 0.11 eV. In one more the two cells' lowest sites were unlike structures, 1.1 eV apart."], "meanings": "An adsorption energy is from the clean slab and the free atom, and is negative where the atom binds. A barrier for hopping is the highest saddle on the lowest route that was found from the adatom's lowest site to a copy of it, less that site's energy. A structure counts as rearranged, and not as a site, if an atom of the slab has left its place, or if the adatom lies over 2 Å below where it would touch the slab from above (by covalent radii).", "energies_eV": {"barrier for hopping, in the easiest direction": {"r²SCAN+rVV10": 0.705, "PBEsol": 0.659, "RPBE": 0.586}, "adsorption energy": {"r²SCAN+rVV10": -5.462, "PBEsol": -5.489, "RPBE": -4.634}}, "agreement_between_methods": ["The barrier for hopping spans 0.119 eV among these 3 methods, or 18% of their mean size.", "The adsorption energy spans 0.855 eV among these 3 methods, or 16% of their mean size.", "They agree on the sign of each energy that more than one of them gives."], "rates_per_second": {"about": "At 25, 100, 250 and 400 °C, for crossing one copy of that saddle from the site that its barrier counts from, by transition-state theory with no tunnelling or recrossing. Every method takes r²SCAN+rVV10's prefactors, which treat the adatom alone, on a held slab, as a quantum harmonic oscillator. The prefactors haven't been checked against measurements, and an error of 0.1 eV in a barrier changes a rate 49-fold at 25 °C and 5.6-fold at 400 °C.", "hopping, in the easiest direction": {"prefactor": "3.2e12, 3.2e12, 3.2e12, 3.2e12 (from vibrations of 2.7, 4.9 and 6.1 THz at the site, and 4.1 and 6.0 THz across the saddle)", "r²SCAN+rVV10": "3.9e0, 9.6e2, 5.1e5, 1.7e7", "PBEsol": "2.3e1, 4.0e3, 1.4e6, 3.7e7", "RPBE": "4.0e2, 3.9e4, 7.2e6, 1.3e8", "fastest_over_slowest": "1.0e2, 40, 14, 7.8"}}, "routes_in_r²SCAN+rVV10": {"barrier for hopping, in the easiest direction": "Routes of this height span the whole plane. On the corrected potential one of them has 1 move, of 2.7 Å, and advances by (-2.7, 0.0) Å."}, "sites_and_saddles_in_r²SCAN+rVV10": {"lowest site": {"place": "a long bridge (the lattice's own site)", "nearest_neighbours_A": "2 W at 2.51, 1 W at 2.86, 1 W at 2.87", "height_over_the_clean_slab's_outermost_atom_A": 1.88, "most_displaced_atom_of_the_slab": "W, by 0.08 Å", "adatom's_Bader_charge_e": -0.39, "adatom's_Hirshfeld_moment_muB": 0.0, "change_in_the_work_function_eV": 0.01, "atoms_around_the_adatom_A": "Ge 0.00 0.00 0.00; W -0.96 -1.36 -1.88; W 0.96 1.36 -1.88; W 1.80 -1.27 -1.82; W -1.80 1.28 -1.82; W 0.00 0.00 -4.04"}, "saddle of the hop": {"energy_over_the_lowest_site_eV": 0.705, "place": "a short bridge", "nearest_neighbours_A": "2 W at 2.51", "height_over_the_clean_slab's_outermost_atom_A": 2.06, "most_displaced_atom_of_the_slab": "W, by 0.09 Å", "adatom's_Bader_charge_e": -0.23, "adatom's_Hirshfeld_moment_muB": 0.0, "change_in_the_work_function_eV": 0.01, "adatom's_rough_share_of_the_motion_along_the_path": 0.98, "atoms_around_the_adatom_A": "Ge 0.00 0.00 0.00; W 0.45 -1.38 -2.05; W -0.45 1.38 -2.05; W 2.28 1.28 -2.03; W -2.28 -1.28 -2.03; W 3.19 -1.30 -2.05; W -3.19 1.30 -2.05"}}, "clean_surface": {"work_function_eV": {"r²SCAN+rVV10": 4.98, "PBEsol": 4.91, "RPBE": 4.67}, "top_layer's_d_band_centre_from_the_Fermi_level_eV": {"r²SCAN+rVV10": {"W": 0.0}}}, "free_atom": {"moment_muB": {"r²SCAN+rVV10": 2.0, "PBEsol": 2.0, "RPBE": 2.0}}, "run_times": ["r²SCAN+rVV10 relaxation of a bulk metal in the DFT code (1 atoms): 9 s on 8 vCPUs (AMD EPYC).", "r²SCAN+rVV10 relaxation of a clean slab (64 atoms): 432 s on 16 vCPUs (AMD EPYC).", "search for sites and paths on the learned potential PET-MAD-S v1.6.0 (65 atoms): 81 s on 8 vCPUs (Intel Xeon).", "r²SCAN+rVV10 single points that steer the search in the DFT code, 2 runs (65 atoms): 43 to 151 s each on 16 vCPUs (AMD EPYC, Intel Xeon 6975P-C).", "search for sites and paths on the learned potential PET-MAD-S v1.6.0, corrected to the DFT points so far, 2 runs (65 atoms): 107 to 217 s each on 8 vCPUs (AMD EPYC, Intel Xeon).", "r²SCAN+rVV10 points that settle a minimum, and its search for lower states, in the DFT code (65 atoms): 399 s on 16 vCPUs (AMD EPYC).", "r²SCAN+rVV10 points that settle a saddle, and its search for lower states, in the DFT code (65 atoms): 431 s on 16 vCPUs (AMD EPYC).", "r²SCAN+rVV10 single point of a clean slab, with the search for lower states, in the DFT code (64 atoms): 322 s on 16 vCPUs (AMD EPYC).", "r²SCAN+rVV10 states of a free atom in the DFT code (1 atoms): 199 s on 8 vCPUs (Intel Xeon).", "r²SCAN+rVV10 single points for the adatom's vibrations in the DFT code, 2 runs (65 atoms): 325 to 357 s each on 16 vCPUs (AMD EPYC 9755, Intel Xeon 6975P-C).", "PBEsol relaxation of a bulk metal in the DFT code (1 atoms): 8 s on 8 vCPUs (AMD EPYC).", "PBEsol relaxation of a clean slab, 2 runs (64 atoms): 22 to 196 s each on 16 vCPUs (AMD EPYC).", "PBEsol single point of a clean slab, with the search for lower states, in the DFT code (64 atoms): 198 s on 16 vCPUs (AMD EPYC).", "PBEsol states of a free atom in the DFT code (1 atoms): 44 s on 8 vCPUs (Intel Xeon).", "PBEsol points that settle a minimum, and its search for lower states, in the DFT code (65 atoms): 297 s on 16 vCPUs (Intel Xeon).", "PBEsol points that settle a saddle, and its search for lower states, in the DFT code (65 atoms): 235 s on 16 vCPUs (AMD EPYC).", "RPBE relaxation of a bulk metal in the DFT code (1 atoms): 7 s on 8 vCPUs (AMD EPYC).", "RPBE relaxation of a clean slab, 2 runs (64 atoms): 18 to 209 s each on 16 vCPUs (AMD EPYC).", "RPBE single point of a clean slab, with the search for lower states, in the DFT code (64 atoms): 231 s on 16 vCPUs (AMD EPYC).", "RPBE states of a free atom in the DFT code (1 atoms): 73 s on 8 vCPUs (AMD EPYC 9755).", "RPBE points that settle a minimum, and its search for lower states, in the DFT code (65 atoms): 420 s on 16 vCPUs (AMD EPYC).", "RPBE points that settle a saddle, and its search for lower states, in the DFT code (65 atoms): 313 s on 16 vCPUs (Intel Xeon)."]}